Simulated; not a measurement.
{"formula": "Ba2Ti6O11N2", "space_group": "Cm", "property": "relaxed structure and formation energy", "method": {"name": "r²SCAN", "program": "dft", "known_error": "On oxides and halides in our tests, it missed measured formation enthalpies by 0.07 eV per atom and volumes by 1% on average. Its competing phases and elements may have used any of our builds. Put on one zero, their energies agreed within 0.13 meV per atom in nine of ten, but about one magnetic run in fifty ended in another state."}, "notes": ["A learned potential took the relaxation's first steps, and DFT finished it. No distortion of lower symmetry was looked for, except any that an order of spins or orbitals brings, so the crystal may be unstable against one.", "The hull is built from a list of measured and predicted phases of these elements, in the same method. Most of those were relaxed by a learned potential and then loosely by DFT, which in a few left the potential's cell as it was.", "In our tests the cohesive energies of 22 transition metals missed by 0.4 eV per atom on average, and a compound carries its elements' errors in proportion.", "A label such as Ba1 counts that element's sites, in the structure's order.", "The formation energy is relative to bcc Ba, ω-Ti (lower in r²SCAN than its usual form), O₂ molecules and N₂ molecules.", "The gap in r²SCAN is typically 20 to 30% too narrow, by our tests."], "values": {"formation_energy_eV_per_atom": -3.095, "energy_above_hull_meV_per_atom": 17, "cohesive_energy_eV_per_atom": 6.57, "band_gap_eV": 2.19, "gap_is_direct": false, "least_direct_gap_eV": 2.23, "density_g_per_cm3": 4.71, "volume_Å3_per_atom": 12.85, "magnetic_order": "none", "dimensions_of_bonding": 3, "is_polar": true, "nearest_neighbours_Å": {"Ti–O": 1.77, "Ti–N": 1.9, "Ba–O": 2.7}, "neighbours": {"Ba1": "9 O at 2.71 to 3.27 Å and 2 N at 3.21 and 3.29 Å", "Ba2": "10 O at 2.70 to 3.25 Å and 1 N at 3.09 Å", "Ti1": "3 N (1 at 1.90 and 2 at 1.99 Å) and 3 O (1 at 1.90, 1 at 2.16 and 1 at 2.24 Å) [TiN₃O₃ octahedron, uneven bonds, angles 76 to 106°]", "Ti2": "6 O at 1.77 to 2.28 Å [TiO₆ octahedron, uneven bonds, angles 79 to 107°]", "Ti3 and Ti6": "6 O at 1.78 to 2.15 Å [TiO₆ octahedron, uneven bonds, angles 78 to 103°]", "Ti4": "3 N (2 at 1.97 and 1 at 2.01 Å) and 3 O (1 at 2.00, 1 at 2.03 and 1 at 2.08 Å) [TiN₃O₃ octahedron, angles 81 to 103°]", "Ti5": "5 O at 1.81 to 2.19 Å and 1 N at 2.06 Å [TiO₅N octahedron, uneven bonds, angles 79 to 104°]", "O1 and O10": "4 Ti at 2.01 to 2.19 Å", "O2": "4 Ti (2 at 1.99, 1 at 2.12 and 1 at 2.28 Å) and 1 Ba at 3.25 Å", "O3 and O9": "2 Ti at 1.78 to 2.00 Å (160 to 163° apart) and 2 Ba at 2.80 to 2.81 Å", "O4, O5 and O7": "2 Ti (1 at 1.77 to 1.81 and 1 at 2.08 to 2.24 Å) (99 to 109° apart) and 2 Ba at 2.70 to 2.75 Å", "O6": "2 Ti at 1.83 and 2.03 Å (177° apart) and 4 Ba (2 at 2.99 and 2 at 3.10 Å)", "O8": "2 Ti at 1.91 Å (109° apart) and 2 Ba at 2.87 Å", "O11": "3 Ti (2 at 1.99 and 1 at 2.05 Å) and 2 Ba at 3.13 and 3.27 Å", "N1": "3 Ti (1 at 1.90 and 2 at 1.97 Å) and 2 Ba at 3.09 and 3.29 Å", "N2": "4 Ti (2 at 1.99, 1 at 2.01 and 1 at 2.06 Å) and 1 Ba at 3.21 Å"}, "shortest_distances_of_other_pairs_Å": {"Ti–Ti": 2.86, "Ba–Ti": 3.49, "Ba–Ba": 3.92}, "lowest_mixture_of_other_formulas": [{"formula": "Ba4Ti13O30", "space_group": "Cmce", "share_of_atoms": 0.622, "formation_energy_eV_per_atom": -3.389, "structure_is_from": "the Materials Project"}, {"formula": "BaTiO3", "space_group": "R3m", "share_of_atoms": 0.212, "formation_energy_eV_per_atom": -3.408, "structure_is_from": "the Materials Project"}, {"formula": "Ti8N9", "space_group": "P-1", "share_of_atoms": 0.152, "formation_energy_eV_per_atom": -1.872, "structure_is_from": "our own calculations"}, {"formula": "N2", "space_group": "Pa-3", "share_of_atoms": 0.015, "formation_energy_eV_per_atom": -0.016, "structure_is_from": "the Materials Project"}], "energy_above_that_mixture_meV_per_atom": 17}, "structure": {"cell": {"a": 15.221, "b": 3.918, "c": 9.153, "beta": 98.54}, "sites": [["Ba", "2a", 0, 0, 0], ["Ba", "2a", 0.1007, 0, 0.5428], ["Ti", "2a", 0.3035, 0, 0.9874], ["Ti", "2a", 0.3852, 0, 0.3248], ["Ti", "2a", 0.4328, 0, 0.6761], ["Ti", "2a", 0.6764, 0, 0.8675], ["Ti", "2a", 0.7252, 0, 0.1939], ["Ti", "2a", 0.7892, 0, 0.532], ["O", "2a", 0.2544, 0, 0.1976], ["O", "2a", 0.3127, 0, 0.5251], ["O", "2a", 0.3874, 0, 0.8526], ["O", "2a", 0.427, 0, 0.1545], ["O", "2a", 0.4799, 0, 0.4708], ["O", "2a", 0.5491, 0, 0.7625], ["O", "2a", 0.6231, 0, 0.0645], ["O", "2a", 0.687, 0, 0.3836], ["O", "2a", 0.7191, 0, 0.6717], ["O", "2a", 0.8534, 0, 0.3375], ["O", "2a", 0.9146, 0, 0.6504], ["N", "2a", 0.19, 0, 0.8693], ["N", "2a", 0.79, 0, 0.0114]], "relaxed_in": "r²SCAN", "before_relaxation": {"source": "a calculated one from the Materials Project", "space_group": "Cm", "cell": {"a": 15.416, "b": 3.949, "c": 9.241, "beta": 98.67}, "sites": [["Ba", "2a", 0, 0, 0], ["Ba", "2a", 0.1017, 0, 0.5397], ["Ti", "2a", 0.3038, 0, 0.9877], ["Ti", "2a", 0.3845, 0, 0.3256], ["Ti", "2a", 0.4334, 0, 0.6768], ["Ti", "2a", 0.6775, 0, 0.8683], ["Ti", "2a", 0.726, 0, 0.1938], ["Ti", "2a", 0.7893, 0, 0.5324], ["O", "2a", 0.2545, 0, 0.1974], ["O", "2a", 0.3125, 0, 0.5258], ["O", "2a", 0.3884, 0, 0.8542], ["O", "2a", 0.4269, 0, 0.1565], ["O", "2a", 0.4791, 0, 0.4714], ["O", "2a", 0.5491, 0, 0.7627], ["O", "2a", 0.6241, 0, 0.0637], ["O", "2a", 0.6874, 0, 0.3824], ["O", "2a", 0.7182, 0, 0.6702], ["O", "2a", 0.8528, 0, 0.338], ["O", "2a", 0.914, 0, 0.6506], ["N", "2a", 0.1914, 0, 0.8685], ["N", "2a", 0.7901, 0, 0.0115]]}}, "notes_on_the_results": {"notes": ["Through its 9 O and 2 N, Ba1 shares faces with 3 Ba and 6 Ti, and corners with 2 Ba and 8 Ti. Through its 10 O and 1 N, Ba2 shares faces with 3 Ba and 6 Ti, and corners with 2 Ba and 8 Ti. Through its 3 to 6 O and 0 to 3 N, each Ti shares faces with 0 to 4 Ba, edges with 3 to 6 Ti, and corners with 1 to 5 Ba and 2 to 4 Ti (Ti–O/N–Ti 151 to 177°).", "No moments survive from a start with parallel spins.", "The band gap is indirect, from a point near k = (0.25, 0.08, −0.5) to Γ. The least direct gap lies at a point near k = (0, 0.04, 0). Here k is in the reciprocal axes of the conventional cell."]}, "run_times": {"relaxation_and_ground_state": ["The learned potential PET-MAD, first guess at the structure, which DFT may not use (21 atoms): 14 s on 4 vCPUs (AMD EPYC).", "r²SCAN single point (21 atoms, 36 k-points, spin-polarised): 28 s on 4 vCPUs (AMD EPYC).", "r²SCAN single point (21 atoms, 144 k-points): 20 s on 16 vCPUs (AMD EPYC).", "r²SCAN relaxation (21 atoms, 36 k-points, 7 steps): 17 s on 16 vCPUs (AMD EPYC).", "r²SCAN single point with band energies, 2 runs (21 atoms, 36 k-points): 11 s (bands at 35 k-points) and 25 s (bands at 99 k-points) on 16 vCPUs (AMD EPYC).", "r²SCAN single point with band energies (21 atoms, 36 k-points, bands at 15 k-points): 17 s on 4 vCPUs (AMD EPYC).", "Together these used 23 vCPU-minutes."]}}